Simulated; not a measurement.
{"formula": "PdAu3", "space_group": "Pm-3m", "property": "relaxed structure and ground state", "method": {"name": "RPBE", "program": "dft", "in_general": "The crystal is relaxed with density functional theory in a plane-wave PAW code, using RPBE, a GGA functional, with spin. DFT starts from a learned potential's guess (PET-MAD or PET-OMat) where that lies near the starting structure, and from the starting structure too where the guess goes far. A few collinear magnetic orders are tried wherever a moment survives, and the relaxation keeps the starting symmetry unless such an order lowers it. All this is at 0 K, for perfectly ordered crystals, without zero-point energy, spin–orbit coupling, a Hubbard U or long-range dispersion forces.", "caveats": ["It usually exists as a random alloy. This is an ordered model of it, of the Cu₃Au type."]}, "structure": {"cell": {"a": 4.14}, "sites": [["Pd", "1a", 0, 0, 0], ["Au", "3c", 0, 0.5, 0.5]], "relaxed_in": "RPBE", "starting_structure": "a calculated one from the Materials Project", "before_relaxation": {"space_group": "Pm-3m", "cell": {"a": 4.071}, "sites": [["Pd", "1a", 0, 0, 0], ["Au", "3c", 0, 0.5, 0.5]]}}, "values": {"volume_Å3_per_atom": 17.75, "density_g_per_cm3": 16.31, "formation_energy_eV_per_atom": -0.074, "band_gap_eV": 0.0, "magnetic_order": "none"}, "notes_on_the_results": {"notes": ["Relaxed PdAu₃: space group Pm-3m, 4 atoms in the primitive cell, 17.75 Å³ per atom, 16.31 g/cm³", "Neighbours: Pd has 12 Au at 2.93 Å [cuboctahedron]. Au has 4 Pd at 2.93 Å and 8 Au at 2.93 Å [cuboctahedron].", "Formation energy: −0.074 eV per atom, from fcc Pd (space group Fm-3m, ferromagnetic in RPBE, unlike the real metal) and fcc Au (space group Fm-3m).", "Magnetism: no moments. No lower state came from starting with parallel spins.", "Band gap (RPBE): none, so it is a metal. The density of states at the Fermi level, averaged over about 0.1 eV, is 0.39 per eV per atom."]}, "run_times": {"this_calculation": ["The learned potential PET-MAD, first guess at the structure, which DFT may not use (4 atoms): 17 s on 4 vCPUs (AMD EPYC).", "RPBE single point, 4 runs (4 atoms): from 3 s (128 k-points, spin-polarised) to 3 s (500 k-points, spin-polarised, light settings) on 4 vCPUs, summing to 12 s.", "RPBE relaxation, 2 runs (4 atoms): 4 s (9×9×9 k-mesh, 5 steps) and 10 s (3,456 k-points, 4 steps) on 4 vCPUs.", "RPBE single point with band energies (4 atoms, 686 k-points, bands at 118 k-points): 7 s on 4 vCPUs (Intel Xeon).", "Together these used 3.3 vCPU-minutes."]}}